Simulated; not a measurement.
{"formula": "Hf2Se3", "space_group": "P2_1/m", "property": "plasma frequency and Fermi velocity", "method": {"name": "r²SCAN", "program": "The DFT code and BoltzTraP2 26.3.1", "known_error": "In our tests on 28 metals, its plasma frequencies missed the measured ones by 13% in the median and were mostly too high, most of all in the magnets Fe and FeSn, at 1.7 and 2.6 times the measured."}, "notes": ["BoltzTraP2 interpolated the bands from 648 irreducible k-points. The sums over the Fermi surface are at 300 K, without spin–orbit coupling. The plasma frequency is Drude's, unscreened. All electrons are taken to have one mean free path λ, which isn't calculated. Correlations that make electrons heavier are left out."], "caution": "Some of these results are doubtful; see the notes after them.", "structure": {"cell": {"a": 6.727, "b": 3.768, "c": 9.439, "beta": 103.69}, "sites": [["Hf", "2e", 0.1392, 0.25, 0.1564], ["Hf", "2e", 0.2828, 0.25, 0.5003], ["Se", "2e", 0.5266, 0.25, 0.3164], ["Se", "2e", 0.7517, 0.25, 0.0056], ["Se", "2e", 0.9707, 0.25, 0.6597]], "relaxed_in": "r²SCAN", "starting_structure": "a calculated one from the Alexandria database"}, "values": {"plasma_frequency_eV": 0.7, "rms_fermi_velocity_1e5_m_per_s": 1.98, "resistivity_times_mean_free_path_1e-16_ohm_m2": 218, "lowest_plasma_frequency_eV": 0.53, "highest_plasma_frequency_eV": 0.84, "resistivity_times_mean_free_path_along_best_axis_1e-16_ohm_m2": 147, "resistivity_times_mean_free_path_along_worst_axis_1e-16_ohm_m2": 346}, "ground_state": {"method": "r²SCAN", "program": "dft", "energy_above_hull_meV_per_atom": 36, "magnetic_order": "none"}, "notes_on_the_results": {"notes": ["The plasma frequency is 0.84 eV along b, 0.69 along [101] and 0.53 at 19° from [10−1], with a root mean square of 0.70. On their own k-mesh, these sums have 0.11 states per eV and atom at the Fermi level.", "The resistivity times λ is 147 × 10⁻¹⁶ Ω m² along b, 246 at 19° from [101] and 346 along [10−1], with a harmonic mean of 218.", "In this method it has few carriers, whose number rests on a slight overlap of the bands, so these figures are only rough.", "The remaining notes are on the crystal's structure and ground state.", "Another structure of this formula, one from the Materials Project in space group Cc, lies 18 meV per atom below the crystal.", "The ground state's bands, in r²SCAN, touch or overlap only slightly, and that functional can close a real gap."]}, "run_times": {"this_property": ["r²SCAN single point with band energies, 5 runs (10 atoms, 180 k-points): from 14 s (bands at 99 k-points) to 36 s (bands at 648 k-points) on 16 vCPUs, summing to 1.8 min.", "BoltzTraP2, band interpolation and Boltzmann transport, 3 runs (10 atoms, 4 bands): from 2 s (99 irreducible k-points) to 3 s (648 irreducible k-points) on 4 vCPUs (AMD EPYC), summing to 7 s.", "Together these used 28 vCPU-minutes."]}}